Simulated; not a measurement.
{"formula": "CaAg2SiS4", "space_group": "I222", "property": "effective masses", "method": {"name": "r²SCAN without spin–orbit coupling or phonons, as the bare bands' conductivity masses, averaged over each edge's carriers at 300 K", "program": "The DFT code and BoltzTraP2 26.3.1", "known_error": "In our tests against HSE06 with spin–orbit coupling, r²SCAN's mean masses were 8% off for the electrons of 12 semiconductors and 13% off for the holes of nine, which were mostly too light."}, "notes": ["A carrier's mass is the harmonic mean over directions.", "The distance to the next band is the least at one k-point, among the states within 0.1 eV of the edge.", "Coordinates of k are in the reciprocal axes of the conventional cell.", "The remaining notes are on the crystal's structure and ground state.", "r²SCAN puts Cu's and Ag's filled d levels too high, so such a compound's gap is typically 0.6 to 1.1 eV too narrow, and can close."], "values": {"electron_mass_mₑ": 0.31, "electron_masses_by_direction_mₑ": {"along a": 0.22, "along c": 0.29, "along b": 0.55}, "electron_density_of_states_mass_mₑ": 0.32, "effective_density_of_conduction_states_at_300_K_per_cm3": 4.5e+18, "conduction_bottom_at": "Γ", "distance_to_the_next_conduction_band_eV": 0.85, "hole_mass_mₑ": 0.42, "hole_masses_by_direction_mₑ": {"along c": 0.32, "along a": 0.32, "along b": 1.1}, "hole_density_of_states_mass_mₑ": 0.47, "effective_density_of_valence_states_at_300_K_per_cm3": 8e+18, "valence_top_at": "zone-boundary point k = (0, 1, 0)", "distance_to_the_next_valence_band_eV": 1.81}, "structure": {"cell": {"a": 6.815, "b": 7.096, "c": 7.027}, "sites": [["Ag", "4g", 0, 0.2876, 0], ["Ca", "2b", 0.5, 0, 0], ["Si", "2c", 0, 0, 0.5], ["S", "8k", 0.1801, 0.1734, 0.3242]], "relaxed_in": "r²SCAN", "starting_structure": "a calculated one, made by putting other elements into a structure from the Materials Project or the Crystallography Open Database and relaxing it with the learned potential PET-OMat"}, "ground_state": {"method": "r²SCAN", "program": "dft", "energy_above_hull_meV_per_atom": 32, "magnetic_order": "none"}, "run_times": {"this_property": ["r²SCAN single point with band energies, 2 runs (8 atoms, 5×5×5 k-mesh): 16 s (bands at 58 k-points) and 35 s (bands at 117 k-points) on 4 vCPUs (AMD EPYC).", "r²SCAN single point with band energies, 4 runs (8 atoms, 5×5×5 k-mesh): from 9 s (bands at 188 k-points) to 13 s (bands at 198 k-points) on 16 vCPUs (AMD EPYC), summing to 42 s.", "BoltzTraP2, band interpolation and Boltzmann transport (8 atoms, 2 bands, 521 irreducible k-points): 16 s on 4 vCPUs (Intel Xeon).", "Together these used 16 vCPU-minutes."]}}